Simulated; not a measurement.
{"material": "amorphous SiO₂/largely crystalline HfO₂ with an oxide layer of 75% Te and 25% Dy", "family": "dipole layers between amorphous silica and largely crystalline hafnia", "design": {"dopant": "Te", "codopant": "Dy", "share": 25}, "added_cations_1e14_per_cm2": {"Dy": 1.81, "Te": 5.44}, "method": "Learned potentials made this structure. NEP89 quenched the two films, and PET-MAD relaxed them, and then, with every mass set to 25 u, melted the middle of the stack at 5000 K, held it at 3200 K for 4.5 ps, cooled it to 1400 K in 9 ps and then to 100 K, and relaxed it. r²SCAN in our DFT code at 500 eV (PAW, Γ point, dipole correction) then relaxed it for up to 12 steps, towards 0.12 eV/Å. Atoms tagged 0 stayed where the potentials put them, and those tagged 2 moved as one body. The undoped stacks' and crystalline oxides' values were calculated beforehand in our DFT code, with the same PAW files. A threshold shift is the vacuum step of a blank, which is the same stack with a layer of HfO₂, less this stack's. The learned potential is poor for open 4f shells, so it melted Y in place of Dy, and only the DFT relaxation tells the two apart. There Dy is trivalent, with its 4f electrons held in the core, so their levels are left out of the gap.", "check_against_measurements": "This method missed its check: for six elements, differences between mean shifts were 0.32 V off, where 0.25 was allowed and predicting no change gives 0.44. That supports a large change's direction, and not its size. The other quantities are unchecked. Measured with Dy alone, in other stacks: about −0.25 V from a 1 nm cap, of which an unknown share reached the interface (Van Elshocht et al., Journal of Vacuum Science and Technology B 27, 209, 2009). No measured shift was compared for Te.", "limits": "There is no silicon channel, gate metal or fixed charge, and the layer was put at the interface by hand. The potentials have no explicit long-range electrostatics. PET-MAD's energies favour large dipoles more than r²SCAN's do, so it probably exaggerates differences between layers. The slab's free faces can set its gap. The melt's height is fixed by an assumed volume for each oxide, which the added thickness mostly repeats.", "note": "This is one small glass. Its step scatters from glass to glass by 0.6 to 1.2 V, depending on the layer, so only the mean of many is a prediction. A state's shares are as our DFT code divides it among the atoms, and another division would give other shares.", "caution": "Some of these results are doubtful; see the notes after them.", "zero_of_the_shifts": "The blank only adds HfO₂ to HfO₂, which should shift nothing, yet its vacuum step lies 0.26 ± 0.05 V from that of the stack with no layer, for an unknown cause. So the zero of these shifts is unsure by about that much, and those from the blank were mostly more negative than the measured ones.", "threshold_shift_of_all_cells_V": {"mean": -0.775, "standard_error": 0.076, "cells": 127, "mean_from_the_stack_with_no_layer": -0.503}, "r2SCAN": {"vacuum_step_hafnia_less_silica_eV": -0.16, "slab_gap_eV": 3.068, "highest_filled_state_shares": {"O": 0.81, "Si": 0.01, "Hf": 0.01, "Te": 0.15, "Dy": 0.01}, "lowest_empty_state_shares": {"O": 0.45, "Si": 0.01, "Hf": 0.01, "Te": 0.52, "Dy": 0.0}, "threshold_shift_V": -1.341, "largest_force_left_eV_per_angstrom": 0.037, "dopants": {"Dy": {"effective_coordination_number": 5.97, "oxygen_bond_angstrom": 2.277, "share_of_its_oxygens_on_Si": 0.17, "share_of_its_oxygens_on_Hf": 0.5}, "Te": {"effective_coordination_number": 3.08, "oxygen_bond_angstrom": 1.908, "share_of_its_oxygens_on_Si": 0.22, "share_of_its_oxygens_on_Hf": 0.44}}, "Si_O_Si_bridges": 45, "oxygens_on_one_Si": 6, "O_O_bonds": 0}, "structure_from_the_learned_potentials": {"cell_angstrom": [10.5, 10.5, 30.0], "elements": "O Si O O O O Si O O O Si O O O Si O O Si O Si O Si O O O Si O Si Si O Si Si O O O O Si O O O O O Si O O O O O Si Si Si Si O O O O O O O O Si O O Si Si Si O O Si O Si O O Hf O Hf Hf Hf Hf O Hf O Hf Hf O O Hf O Hf O Hf O Hf O O Hf O O O Hf O Hf O O O O O O O O O O Hf O O O O O O O O O O O Hf Hf Hf O Hf O O Hf O O O O Hf O Hf O Hf O O O Te O O O Dy Te O Te O O O Te O O O Dy O O O Te Te O O", "tags": "01010000100110100100010101110100001000111101111011010101101111101001001111221122122112121211222211111221222112212122211112221221111212111222212111111111111111111111111", "positions_angstrom": [[2.121, 7.28, 5.306], [6.739, 9.484, 9.716], [10.264, 1.556, 8.041], [7.96, 5.912, 17.009], [2.691, 8.242, 7.795], [8.355, 8.876, 6.86], [4.831, 10.38, 6.19], [0.05, 10.174, 6.08], [5.626, 1.774, 11.571], [6.27, 8.581, 8.428], [0.687, 0.964, 6.817], [2.762, 8.906, 11.535], [1.461, 2.402, 9.937], [10.127, 7.461, 5.677], [1.529, 7.843, 11.427], [0.096, 8.623, 8.093], [5.405, 4.219, 6.456], [4.871, 6.217, 10.111], [1.073, 3.748, 7.646], [0.381, 2.865, 8.8], [3.674, 9.359, 5.611], [8.374, 3.68, 10.509], [3.021, 3.514, 5.783], [8.193, 8.971, 10.233], [0.8, 4.905, 5.322], [4.116, 3.856, 14.796], [6.742, 6.036, 13.651], [4.459, 1.553, 12.685], [0.868, 6.426, 5.89], [3.811, 5.33, 11.019], [1.425, 3.586, 6.07], [3.498, 0.993, 8.412], [4.831, 1.484, 5.716], [4.603, 10.494, 7.782], [6.874, 0.605, 9.497], [6.742, 6.724, 6.699], [9.913, 8.779, 6.63], [4.023, 2.496, 8.014], [3.416, 0.131, 9.824], [1.686, 4.009, 11.998], [8.271, 2.18, 11.266], [8.233, 4.901, 11.549], [6.857, 8.356, 6.942], [4.133, 7.645, 9.827], [1.864, 6.591, 12.406], [9.699, 3.712, 9.578], [6.198, 6.437, 11.024], [1.055, 6.288, 7.508], [2.75, 5.216, 12.272], [7.329, 6.16, 12.184], [1.317, 7.613, 8.398], [9.005, 8.768, 11.64], [0.813, 2.128, 5.667], [0.119, 8.603, 11.677], [2.126, 0.716, 7.56], [4.522, 0.03, 13.289], [3.029, 1.77, 11.99], [6.137, 9.443, 5.946], [6.952, 3.324, 9.714], [1.402, 7.227, 9.938], [3.942, 9.167, 10.432], [0.426, 1.62, 12.276], [3.478, 4.93, 13.694], [5.452, 5.758, 7.069], [6.817, 1.871, 10.493], [3.242, 7.932, 6.278], [4.287, 6.706, 6.462], [5.526, 9.412, 10.833], [4.372, 2.923, 6.471], [5.309, 5.519, 8.676], [1.631, 2.446, 11.566], [8.383, 7.421, 12.257], [6.084, 9.758, 19.094], [7.862, 5.828, 19.282], [2.563, 3.399, 22.673], [4.313, 4.813, 23.159], [4.496, 5.753, 19.223], [9.56, 3.151, 20.57], [4.312, 10.06, 23.172], [6.067, 5.925, 22.879], [6.063, 8.369, 20.542], [9.562, 3.395, 22.677], [0.812, 4.81, 23.159], [2.518, 8.538, 20.556], [2.62, 4.863, 19.237], [2.562, 0.673, 22.876], [9.56, 8.372, 20.555], [4.312, 8.686, 24.644], [0.718, 0.584, 19.336], [7.809, 3.438, 24.632], [4.48, 0.5, 19.257], [2.033, 2.228, 18.511], [9.564, 2.144, 24.261], [2.562, 8.647, 22.689], [4.309, 3.441, 24.63], [0.814, 10.059, 23.172], [9.544, 7.013, 19.011], [8.257, 2.644, 15.509], [8.056, 8.045, 15.46], [0.703, 5.793, 19.308], [0.724, 9.792, 21.009], [7.815, 4.811, 23.162], [0.812, 6.245, 24.69], [2.029, 7.52, 18.614], [4.313, 1.002, 24.689], [6.06, 3.401, 22.675], [6.06, 8.648, 22.689], [0.774, 4.557, 21.017], [7.813, 7.246, 20.809], [0.813, 1.001, 24.691], [0.816, 3.439, 24.63], [4.012, 0.896, 17.252], [2.563, 7.392, 24.268], [4.177, 2.064, 20.508], [7.818, 6.245, 24.692], [9.562, 0.668, 22.881], [6.065, 0.673, 22.878], [0.866, 7.268, 20.776], [6.164, 7.015, 18.93], [10.232, 0.228, 14.668], [9.509, 1.733, 19.098], [9.564, 5.923, 22.874], [9.561, 8.644, 22.688], [4.313, 6.246, 24.688], [6.075, 3.171, 20.534], [7.811, 10.058, 23.174], [6.063, 2.149, 24.26], [2.999, 3.399, 15.874], [2.532, 3.301, 20.527], [7.787, 2.032, 20.891], [9.505, 9.717, 18.982], [2.564, 2.149, 24.258], [0.906, 2.058, 20.768], [2.562, 5.925, 22.874], [0.889, 0.232, 17.308], [5.132, 8.476, 15.152], [7.809, 0.591, 19.414], [7.813, 1.0, 24.694], [9.564, 7.391, 24.268], [0.813, 8.686, 24.644], [6.065, 7.394, 24.27], [4.181, 7.299, 20.497], [7.808, 8.685, 24.646], [7.828, 9.772, 21.022], [2.352, 1.63, 16.694], [6.103, 4.506, 18.993], [7.792, 4.557, 20.978], [4.034, 6.32, 17.221], [6.032, 6.437, 15.757], [6.016, 9.417, 13.843], [10.495, 7.822, 16.416], [6.814, 1.791, 16.197], [6.924, 0.389, 14.695], [7.793, 0.508, 17.238], [2.611, 10.108, 19.288], [9.231, 6.577, 15.73], [4.383, 9.77, 21.049], [1.094, 5.557, 17.161], [6.161, 1.785, 18.979], [9.567, 9.817, 16.585], [9.565, 4.511, 19.078], [4.636, 2.553, 13.922], [8.665, 10.134, 12.476], [2.25, 6.994, 16.798], [9.362, 1.221, 13.392], [5.378, 4.451, 15.541], [4.408, 4.548, 21.016]]}, "structure_after_r2SCAN": {"cell_angstrom": [10.5, 10.5, 30.0], "elements": "O Si O O O O Si O O O Si O O O Si O O Si O Si O Si O O O Si O Si Si O Si Si O O O O Si O O O O O Si O O O O O Si Si Si Si O O O O O O O O Si O O Si Si Si O O Si O Si O O Hf O Hf Hf Hf Hf O Hf O Hf Hf O O Hf O Hf O Hf O Hf O O Hf O O O Hf O Hf O O O O O O O O O O Hf O O O O O O O O O O O Hf Hf Hf O Hf O O Hf O O O O Hf O Hf O Hf O O O Te O O O Dy Te O Te O O O Te O O O Dy O O O Te Te O O", "tags": "01010000100110100100010101110100001000111101111011010101101111101001001111221122122112121211222211111221222112212122211112221221111212111222212111111111111111111111111", "positions_angstrom": [[2.121, 7.28, 5.306], [6.794, 9.533, 9.649], [10.264, 1.556, 8.041], [8.235, 5.83, 16.477], [2.691, 8.242, 7.795], [8.355, 8.876, 6.86], [4.831, 10.38, 6.19], [0.05, 10.174, 6.08], [5.55, 1.842, 11.254], [6.27, 8.581, 8.428], [0.687, 0.964, 6.817], [2.854, 8.925, 11.535], [1.513, 2.442, 9.89], [10.127, 7.461, 5.677], [1.593, 7.902, 11.413], [0.096, 8.623, 8.093], [5.405, 4.219, 6.456], [4.914, 6.291, 10.082], [1.073, 3.748, 7.646], [0.381, 2.865, 8.8], [3.674, 9.359, 5.611], [8.364, 3.724, 10.39], [3.021, 3.514, 5.783], [8.265, 9.026, 10.101], [0.8, 4.905, 5.322], [4.365, 3.932, 14.651], [6.924, 6.154, 13.553], [4.538, 1.647, 12.517], [0.868, 6.426, 5.89], [3.876, 5.428, 11.014], [1.425, 3.586, 6.07], [3.498, 0.993, 8.412], [4.831, 1.484, 5.716], [4.603, 10.494, 7.782], [6.927, 0.634, 9.326], [6.742, 6.724, 6.699], [9.913, 8.779, 6.63], [4.023, 2.496, 8.014], [3.422, 0.161, 9.824], [1.751, 4.114, 11.919], [8.214, 2.233, 11.128], [8.236, 4.945, 11.414], [6.857, 8.356, 6.942], [4.183, 7.714, 9.776], [1.908, 6.664, 12.415], [9.73, 3.753, 9.534], [6.262, 6.556, 10.944], [1.055, 6.288, 7.508], [2.812, 5.299, 12.255], [7.422, 6.242, 12.058], [1.317, 7.613, 8.398], [9.09, 8.85, 11.509], [0.813, 2.128, 5.667], [0.208, 8.719, 11.595], [2.126, 0.716, 7.56], [4.625, 0.136, 13.134], [3.037, 1.849, 11.985], [6.137, 9.443, 5.946], [7.003, 3.376, 9.496], [1.452, 7.247, 9.935], [4.001, 9.218, 10.414], [0.412, 1.796, 12.172], [3.551, 5.01, 13.664], [5.452, 5.758, 7.069], [6.813, 1.931, 10.277], [3.242, 7.932, 6.278], [4.287, 6.706, 6.462], [5.591, 9.49, 10.773], [4.372, 2.923, 6.471], [5.309, 5.519, 8.676], [1.672, 2.547, 11.519], [8.534, 7.451, 12.071], [6.285, 9.612, 18.551], [8.072, 5.675, 18.716], [2.76, 3.232, 22.131], [4.511, 4.646, 22.616], [4.671, 5.582, 18.68], [9.76, 3.015, 20.034], [4.51, 9.893, 22.63], [6.265, 5.758, 22.336], [6.248, 8.217, 19.98], [9.759, 3.228, 22.135], [1.01, 4.643, 22.616], [2.7, 8.379, 20.026], [2.804, 4.738, 18.703], [2.76, 0.506, 22.334], [9.755, 8.206, 20.034], [4.509, 8.519, 24.102], [0.931, 0.444, 18.837], [8.007, 3.27, 24.089], [4.671, 0.349, 18.736], [2.216, 2.092, 18.006], [9.761, 1.977, 23.718], [2.76, 8.48, 22.146], [4.507, 3.274, 24.087], [1.012, 9.891, 22.63], [9.741, 6.892, 18.475], [8.458, 2.654, 15.224], [8.175, 8.109, 15.157], [0.889, 5.66, 18.753], [0.918, 9.618, 20.471], [8.012, 4.644, 22.62], [1.01, 6.078, 24.147], [2.104, 7.488, 18.089], [4.511, 0.835, 24.147], [6.258, 3.233, 22.132], [6.258, 8.481, 22.147], [0.966, 4.399, 20.461], [7.966, 7.079, 20.225], [1.011, 0.833, 24.148], [1.013, 3.272, 24.087], [4.181, 0.729, 16.745], [2.761, 7.224, 23.726], [4.372, 1.923, 19.958], [8.016, 6.077, 24.15], [9.76, 0.5, 22.339], [6.263, 0.506, 22.336], [1.057, 7.091, 20.266], [6.358, 6.871, 18.233], [10.322, 0.313, 14.406], [9.716, 1.593, 18.584], [9.762, 5.756, 22.332], [9.759, 8.477, 22.145], [4.51, 6.079, 24.146], [6.276, 3.036, 20.008], [8.009, 9.891, 22.632], [6.261, 1.981, 23.717], [3.369, 3.322, 15.765], [2.718, 3.156, 19.987], [7.983, 1.878, 20.379], [9.709, 9.586, 18.48], [2.761, 1.982, 23.716], [1.109, 1.904, 20.267], [2.759, 5.758, 22.331], [1.153, 0.074, 16.821], [5.256, 8.605, 15.014], [8.018, 0.446, 18.93], [8.011, 0.832, 24.152], [9.762, 7.224, 23.726], [1.011, 8.519, 24.102], [6.262, 7.227, 23.728], [4.388, 7.15, 19.904], [8.006, 8.518, 24.103], [8.021, 9.594, 20.488], [2.557, 1.525, 16.201], [6.305, 4.365, 18.463], [8.0, 4.4, 20.426], [4.125, 6.33, 16.776], [6.18, 6.6, 15.719], [6.102, 9.486, 13.657], [10.673, 7.715, 15.731], [7.008, 1.825, 15.93], [7.01, 0.506, 14.367], [7.986, 0.429, 16.775], [2.816, 9.982, 18.811], [9.291, 6.574, 15.09], [4.6, 9.603, 20.505], [1.298, 5.514, 16.609], [6.372, 1.653, 18.454], [9.762, 9.683, 16.188], [9.765, 4.375, 18.53], [4.887, 2.722, 13.648], [8.694, 10.2, 12.314], [2.369, 7.0, 16.277], [9.354, 1.32, 13.249], [5.631, 4.568, 15.34], [4.602, 4.399, 20.467]]}, "notes_on_the_results": {"known_limit": "Where our DFT code holds a lanthanide's 4f shell in the core, it uses pslibrary's PAW files with an added f projector. That projector was set by agreement with VASP, so a repeat in VASP isn't wholly independent. "}, "run_times": ["melt and quench of 2 cells with the learned potential PET-MAD, 64 runs (167 atoms): 2,079 to 9,464 s each on 4 vCPUs (AMD EPYC, Intel Xeon).", "r²SCAN relaxation in our DFT code, 127 runs (167 atoms): 166 to 764 s each on 16 vCPUs (AMD EPYC, Intel Xeon).", "HSE06 single point in our DFT code, 4 runs (167 atoms): 463 to 773 s each on 16 vCPUs (AMD EPYC)."]}